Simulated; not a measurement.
{"formula": "RbBaCrO4", "space_group": "Pnma", "property": "effective masses", "method": {"name": "r²SCAN+U without spin–orbit coupling or phonons, as the bare bands' conductivity masses, averaged over each edge's carriers at 300 K", "program": "The DFT code and BoltzTraP2 26.3.1"}, "notes": ["A carrier's mass is the harmonic mean over directions.", "The distance to the next band is the least at one k-point, among the states within 0.1 eV of the edge.", "A density-of-states mass is that of one band with both spins which would hold as many carriers.", "The moments are held in their order, which a real crystal may have lost at 300 K. Another order, even of nearly the same energy, can halve or double a heavy mass.", "These masses can depend strongly on the U, and with the same U two codes differed by a quarter in one of our tests. Real carriers in such a crystal may hop as small polarons, which are left out.", "The remaining notes are on the crystal's structure and ground state.", "r²SCAN+U can choose the wrong magnetic order, or give one to a crystal that really has none."], "caution": "Some of these results are doubtful; see the notes after them.", "structure": {"cell": {"a": 7.884, "b": 5.899, "c": 10.393}, "sites": [["Rb", "4c", 0.1552, 0.25, 0.084], ["Ba", "4c", 0.4937, 0.25, 0.8069], ["Cr", "4c", 0.2293, 0.25, 0.4167], ["O", "4c", 0.0152, 0.25, 0.4259], ["O", "4c", 0.3007, 0.25, 0.5717], ["O", "8d", 0.2027, 0.5156, 0.8365]], "relaxed_in": "r²SCAN+U (U = 1 eV on Cr)", "starting_structure": "a guess, made by putting other elements into another crystal's structure, and relaxing or resizing it with learned potentials"}, "values": {"electron_mass_mₑ": 5.0, "electron_masses_by_direction_mₑ": {"along b": 3.1, "along a": 4.9, "along c": 13}, "electron_density_of_states_mass_mₑ": 3.7, "effective_density_of_conduction_states_at_300_K_per_cm3": 1.8e+20, "conduction_bottom_at": "Γ", "distance_to_the_next_conduction_band_of_its_spin_eV": 0.0, "distance_to_the_conduction_bottom_of_the_other_spin_eV": 0.85, "hole_mass_mₑ": 4.0, "hole_masses_by_direction_mₑ": {"along b": 2.3, "along c": 5.0, "along a": 7.6}, "hole_density_of_states_mass_mₑ": 2.6, "effective_density_of_valence_states_at_300_K_per_cm3": 1e+20, "valence_top_at": "Γ", "distance_to_the_next_valence_band_of_its_spin_eV": 0.0, "distance_to_the_valence_top_of_the_other_spin_eV": 2.51}, "ground_state": {"method": "r²SCAN+U", "program": "dft", "energy_above_hull_meV_per_atom": 0, "magnetic_order": "ferromagnetic", "kind_of_order_is_decided_in_this_method": false}, "notes_on_the_results": {"notes": ["The gap of these bands, 0.40 eV, is well under HSE06's, 2.15, but HSE06 can overstate the gaps of such compounds, so either may be the nearer.", "The real crystal may be a metal, without these band edges.", "The remaining notes are on the crystal's structure and ground state.", "The magnetic order is undecided, since the lowest states are too close to rank with confidence.", "The gap depends on the order: in r²SCAN+U and on the same k-points, another state, with opposed spins and no net moment, has a gap that is 0.29 eV wider.", "In our tests on oxides of tetravalent or pentavalent Cr, so narrow a gap in r²SCAN with a U was typically a quarter of HSE06's. So it may be several times too narrow, though the only one that we could set against measurement was too wide."], "on_the_method": {"known_error": "We have no test on magnets or on bands as narrow as its electrons' and holes', whose masses depend strongly on the functional and the U, and whose real carriers often hop as small polarons."}}, "run_times": {"this_property": ["r²SCAN+U single point with band energies, 5 runs (28 atoms, 96 k-points, spin-polarised): from 21 s (bands at 30 k-points) to 3.1 min (bands at 320 k-points) on 16 vCPUs, summing to 10 min.", "BoltzTraP2, band interpolation and Boltzmann transport (28 atoms, 8 bands, 184 irreducible k-points): 4 s on 4 vCPUs (AMD EPYC).", "Together these used 2.7 vCPU-hours."]}}